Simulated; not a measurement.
{"formula": "Hf2InC", "space_group": "P6_3/mmc", "property": "electron–phonon coupling and superconductivity", "method": {"name": "Harmonic phonons and their coupling to the electrons by linear response in PBEsol, with spin–orbit coupling, and then the isotropic Eliashberg equations, with an assumed μ* of 0.13, the conventional value (arXiv:cond-mat/9604124), which we take at the phonons' root mean square energy", "program": "dft", "known_error": "In our tests on 11 heavy superconductors it gave 0.4 to 3.4 times the measured transition temperatures, and typically 0.8 times."}, "notes": ["The mesh of phonons stands for a supercell 13 Å wide. The electrons' smearing of 0.4 eV, with which the phonons were calculated, can hide a weak charge-density wave. For the sums over the Fermi surface, the phonons and their coupling were interpolated onto a much denser mesh.", "With an eighth of the points on the mesh for the Fermi surface, λ comes out within 1%. The full mesh's density of states is within 3% of the converged one. The phonons' own mesh wasn't refined. At q = (0, 0, 0.5) and q = (0.5, 0, 0.5) in the reciprocal axes of the cell that is given, where a distortion would double the primitive cell, the phonons are merely interpolated, so an instability there could be missed.", "A transition temperature of zero means that none was found down to 0.1 K.", "It's in PBEsol since we don't run r²SCAN's linear response with spin–orbit coupling."], "caution": "Some of these results are doubtful; see the notes after them.", "values": {"electron_phonon_coupling_lambda": 0.16, "lambda_by_the_element_that_moves": {"Hf": 0.09, "In": 0.05, "C": 0.02}, "three_lowest_branches_share_of_lambda_percent": 15, "most_strongly_coupled_share_of_the_zone_that_gives_half_of_lambda_percent": 38, "superconducting_temperature_K": 0.0, "superconducting_temperature_at_other_mu_star_K": {"0.10": 0, "0.16": 0}, "superconducting_temperature_anisotropic_K": 0.0, "sommerfeld_coefficient_with_phonon_enhancement_mJ_per_K2_per_mol_of_formula_units": 2.7, "states_of_both_spins_at_fermi_level_per_eV_per_atom": 0.25, "plasma_energy_eV": 4.0, "root_mean_square_fermi_speed_1e6_m_per_s": 0.65, "coupling_weighted_logarithmic_mean_phonon_energy_meV": 19, "coupling_weighted_root_mean_square_phonon_energy_meV": 31, "lambda_times_mean_square_phonon_energy_meV2": 150, "phonon_energy_below_which_half_of_lambda_lies_meV": 17, "highest_phonon_energy_meV": 79}, "measured": ["Measured: Sommerfeld coefficient 0.85 mJ/(K²·mol of atoms) (211 MAX phase, low-temperature heat capacity)."], "structure": {"cell": {"a": 3.314, "c": 14.784}, "sites": [["Hf", "4f", "1/3", "2/3", 0.5824], ["In", "2c", "1/3", "2/3", 0.25], ["C", "2a", 0, 0, 0]], "relaxed_in": "r²SCAN", "starting_structure": "a calculated one from the Materials Project"}, "ground_state": {"method": "r²SCAN", "program": "dft", "energy_above_hull_meV_per_atom": 0, "magnetic_order": "none"}, "notes_on_the_results": {"notes": ["The values aren't for the structure given, but for the one to which it relaxes again in PBEsol without spin–orbit coupling, where its volume is 2.0% smaller."]}, "run_times": {"this_property": ["PBEsol single point, 2 runs (8 atoms): 3 s (98 k-points) and 18 s (900 k-points) on 4 vCPUs (AMD EPYC).", "PBEsol relaxation (8 atoms, 363 k-points, 6 steps): 12 s on 4 vCPUs (Intel Xeon Platinum 8488C).", "PBEsol+SOC DFPT electron–phonon coupling with its ground state, Boltzmann resistivity and Eliashberg equations (8 atoms, 432 k-points, 16-point q-mesh, 8,192-point fine k- and q-mesh): 47 min on 60 vCPUs (AMD EPYC).", "Together these used 47 vCPU-hours."]}}